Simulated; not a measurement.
{"step": "a step that breaks N15–H276 and O268–H277 and forms N15–H277 and O268–H276, which the search gave in place of N–H + H on an anion → bare N + H₂, in a cell of charge +1", "site": "a dangling bond on N, backed by three Ga", "place": "1.1 Å into the GaN from interface 2, the N face, (000-1), of GaN under Al₂SiO₅", "stack": "Al₂SiO₅ on GaN(0001)", "model": "The clean cell has 275 atoms and is 11.5 × 11.5 Å in the plane. It repeats 13 Å of GaN and 11 Å of amorphous Al₂SiO₅, with no vacuum. The cell is a periodic stack of 13 Å of GaN(0001), at its own r²SCAN lattice in the plane, and 11 Å of amorphous Al₂SiO₅, of about 2.8 g/cm³. The channel's two faces have 14 Ga–O, 7 N–Al, 5 N–Si, 3 N–H and 1 Ga–H bonds. The film has just enough oxygen to close every shell. The learned potentials NEP89 and PET-MAD melted the film and cooled it over about 110 ps, with restraints that kept the faces' chosen bonds, the layers and a small dipole, and kept it from crystallising. It was chosen from several such quenches for a clean gap and a weak field in the channel, in r²SCAN. r²SCAN made and undid 12 defects in it, to let it settle, and relaxed its atoms and its period. A real interface has many local structures, and this is only one model.", "method": "Plane-wave PAW DFT in our DFT code, with waves that fade out about a cutoff of 510 eV and end at 561, the one k-point (¼, ¼, ¼) and 0.01 eV of Gaussian smearing. A model of springs sketched routes for this step, with its possible partners and the sides from which they meet. PET-MAD and another learned potential followed those, and proposed 4 routes. The meta-GGA r²SCAN took a single point at each one's top, and relaxed the ends of each, with all atoms free in a fixed lattice. It ran a climbing-image nudged elastic band of five inner images on 1 of them. The screened hybrid HSE06 then relaxed that route's ends and band again. The values in the double range-separated hybrid HISS are single points on HSE06's structures. A charge's periodic images are removed by this study's own solution of Komsa and Pasquarello's model for layered dielectrics. A band edge is the bulk's in the same functional, lined up by the potential in its layer. Every functional's start, top and end were solved with a search for lower electronic states. This is one step at one site of one model, and another mechanism can be lower. The energies have no vibrations, tunnelling or temperature.", "known_errors": "Against 10 measured activation energies of H₂'s reaction with dangling bonds and of the H's loss, with zero-point terms, HSE06 was 0.35 eV off on average (16% of their size). That missed our marks, but beat predicting no change between like cases. The others' mean misses were: HISS 0.36 eV (17%), r²SCAN 0.39 eV (18%). At the Si and Ge of a channel, its barriers counted from H₂ in the gas were on average 0.33 eV too low (21%), and its energies to free an H atom 0.48 eV too high (18%). Some of the measured barriers count from H₂ dissolved in the oxide, which could move that first error by 0.1 eV (6%) either way. Those are all in Si, SiGe, SiC or SiO₂, and no other material's, passivant's or step's energy was checked. In 162 cases drawn at random, a wider search from another seed found a top over 0.1 eV lower in r²SCAN for 11, by up to 1.05 eV (65% of its barrier). In 124 cases, VASP's r²SCAN barrier on the same structures differed by 0.01 eV on average (0.9%). A site alone was relaxed once from the clean stack's structure, with no search for lower forms. ", "notes": ["The path was begun for the named step, so a more direct one between these ends can be much lower.", "In HSE06 and r²SCAN the step between the relaxed ends differs from its name, as O268–H276 also forms and H276–H277 is parted at both ends.", "In HSE06 the path passes a well of at least 0.22 eV, so it is more than one step, and only one of its tops was climbed.", "In r²SCAN another route's start, with the reactants placed otherwise, lies 1.22 eV under this one's, so the barrier from there is that much higher."], "conventions": "The reaction energy is the end's less the start's. Each is this route's own local minimum, with the reactants or the products side by side, and their lowest form can lie well under it. Atoms keep their numbers in the clean stack, but for added ones and the site's own H, which follow those, and z runs across the layers. Each near atom is given in one periodic image, so a bond may cross the cell's edge. An IAO charge is an atom's charge in our DFT code's intrinsic atomic orbitals. This thin cell's gap is wider than the bulk's, so it can hold a carrier on atoms that it would leave in a thick layer.", "bonds_in_HSE06": {"broken": ["N15–H276", "O268–H277"], "formed": ["N15–H277", "O268–H276"]}, "barrier_eV": {"HSE06": 1.79, "HISS": 1.92, "r²SCAN": 1.74}, "reverse_barrier_eV": {"HSE06": 1.79, "HISS": 1.92, "r²SCAN": 1.74}, "reaction_energy_eV": {"HSE06": 0.0, "HISS": 0.0, "r²SCAN": 0.0}, "eV over the neutral dangling bond alone, H₂ in the gas and a hole at the valence edge of GaN": {"start": {"HSE06": -4.35, "HISS": -4.7, "r²SCAN": -3.59}, "top": {"HSE06": -2.56, "HISS": -2.78, "r²SCAN": -1.85}, "end": {"HSE06": -4.35, "HISS": -4.7, "r²SCAN": -3.59}}, "agreement_of_the_functionals": {"spread_of_the_barrier": "0.18 eV, or 10% of HSE06's barrier", "all_give_the_reaction_energy_one_sign": true}, "paths": {"HSE06": {"distance_along_it_angstrom": [0.0, 2.01, 3.29, 4.94, 6.3, 7.49, 8.62], "uncorrected_energy_eV": [0.0, 1.42, 1.2, 1.36, 1.8, 0.79, 0.0], "lengths_angstrom": {"N15–H276": [1.02, 1.03, 1.07, 1.02, 1.36, 2.61, 3.66], "N15–H277": [3.66, 1.76, 1.02, 1.03, 1.04, 1.02, 1.02], "O268–H276": [2.68, 2.59, 3.23, 2.33, 1.25, 0.97, 1.05], "O268–H277": [1.05, 1.02, 2.3, 3.16, 2.68, 2.74, 2.68], "H276–H277": [2.81, 1.67, 1.49, 1.49, 1.59, 1.94, 2.82]}}, "r²SCAN": {"distance_along_it_angstrom": [0.0, 2.21, 3.22, 4.6, 6.17, 7.28, 8.86], "uncorrected_energy_eV": [0.0, 1.75, 1.19, 1.21, 1.18, 1.1, 0.0], "lengths_angstrom": {"N15–H276": [1.02, 1.04, 1.07, 1.02, 1.03, 2.18, 3.65], "N15–H277": [3.65, 1.38, 1.03, 1.03, 1.02, 1.03, 1.02], "O268–H276": [2.68, 2.69, 3.23, 2.93, 1.89, 0.98, 1.06], "O268–H277": [1.06, 1.25, 2.21, 3.03, 3.31, 2.71, 2.68], "H276–H277": [2.8, 1.6, 1.49, 1.51, 1.52, 1.73, 2.8]}}}, "hydrogen's_vibrations_in_r²SCAN": {"moving_atoms_with_all_others_held": ["H276", "H277"], "harmonic_modes_per_cm": {"start": [916, 990, 1111, 1253, 1997, 3323], "top": ["1116i", 721, 962, 1421, 1495, 3064], "end": [915, 990, 1110, 1254, 2005, 3325]}, "zero_point_energy_to_add_eV": {"barrier": {"H": -0.119, "D": -0.085}, "reverse_barrier": {"H": -0.12, "D": -0.085}, "reaction_energy": {"H": 0.0, "D": 0.0}}}, "rates": {"about": "Estimates as (kT/h) exp(−barrier/kT), with any zero-point term above, and with no entropy or tunnelling. They are for atoms that already lie as at that end, so the supply of a reactant isn't in them. A barrier under 0.15 eV has none, nor has a path with no top between its ends, or an end that is held or that lies over a dip. The isotope ratio is from the harmonic partition functions of the modes above. An error of 0.1 eV is a factor of 18 at 125 °C, and of 6 at 400 °C.", "forward at 125 °C": {"log10_per_second": {"HSE06": -8.2, "HISS": -9.9, "r²SCAN": -7.6}, "spread_in_decades": 2.3, "rate_over_that_with_D_for_every_moving_H": 2.8}, "forward at 400 °C": {"log10_per_second": {"HSE06": 0.6, "HISS": -0.3, "r²SCAN": 1.0}, "spread_in_decades": 1.3, "rate_over_that_with_D_for_every_moving_H": 1.9}, "reverse at 125 °C": {"log10_per_second": {"HSE06": -8.2, "HISS": -9.9, "r²SCAN": -7.6}, "spread_in_decades": 2.3, "rate_over_that_with_D_for_every_moving_H": 2.8}, "reverse at 400 °C": {"log10_per_second": {"HSE06": 0.6, "HISS": -0.3, "r²SCAN": 1.0}, "spread_in_decades": 1.3, "rate_over_that_with_D_for_every_moving_H": 1.9}}, "electrons_in_HSE06": {"gap of GaN, eV": 3.21, "start": {"iao_charges": {"H276": 0.3, "H277": 0.4, "N15": -0.82, "O268": -0.76}}, "top": {"iao_charges": {"H276": 0.35, "H277": 0.32, "N15": -0.84, "O268": -0.78}}, "end": {"iao_charges": {"H276": 0.4, "H277": 0.3, "N15": -0.82, "O268": -0.76}}}, "ends_in_HSE06": {"start": [{"atom": "H276", "bonds_angstrom": {"N15": 1.018}}, {"atom": "H277", "bonds_angstrom": {"O268": 1.048}}, {"atom": "N15", "bonds_angstrom": {"H276": 1.018, "Ga16": 1.941, "Ga30": 1.95, "Ga24": 1.951}, "bond_angles_degrees": [104.0, 105.8, 109.8, 111.7, 112.5, 112.7]}, {"atom": "O268", "bonds_angstrom": {"H277": 1.048, "Si262": 1.756, "Si221": 1.763}, "bond_angles_degrees": [105.4, 117.6, 136.9]}], "end": [{"atom": "H276", "bonds_angstrom": {"O268": 1.049}}, {"atom": "H277", "bonds_angstrom": {"N15": 1.018}}, {"atom": "N15", "bonds_angstrom": {"H277": 1.018, "Ga16": 1.941, "Ga30": 1.95, "Ga24": 1.951}, "bond_angles_degrees": [104.0, 105.8, 109.8, 111.9, 112.5, 112.7]}, {"atom": "O268", "bonds_angstrom": {"H276": 1.049, "Si262": 1.756, "Si221": 1.764}, "bond_angles_degrees": [105.3, 117.6, 136.8]}]}, "near_atoms_in_HSE06_angstrom": {"start": {"H277": [1.83, -1.16, -2.05], "N15": [0.38, -0.04, 1.12], "H276": [0.36, -0.1, 0.1], "O213": [-1.45, -0.48, -1.16], "Ga24": [-0.98, 1.28, 1.55], "Ga30": [-0.06, -1.82, 1.77], "O268": [2.16, -1.62, -1.17], "O188": [0.76, 1.98, -1.63], "Ga16": [2.14, 0.47, 1.76], "Al181": [-1.59, -2.19, -0.8], "O224": [-0.12, -2.97, -1.25], "Si262": [1.33, -3.08, -0.65], "N14": [1.3, -3.04, 1.08], "O259": [3.27, 0.75, -1.25], "Al253": [0.82, 1.22, -3.27], "Si221": [3.58, -0.7, -0.67], "O252": [1.7, -0.31, -3.23], "N5": [3.47, -0.79, 1.06], "N39": [-0.96, 1.24, 3.52], "O239": [2.19, -4.33, -1.08], "O204": [4.93, -1.31, -1.16], "Si173": [2.39, -0.97, -4.56], "O180": [4.03, -3.36, -2.42]}, "top, those over 0.1 Å from the start": {"H277": [0.0, 0.0, 0.0], "N15": [0.54, -0.22, 0.86], "H276": [1.32, -0.88, -0.05], "O268": [2.02, -1.54, -0.84], "O224": [-0.13, -3.06, -1.19], "O252": [1.78, -0.18, -3.3]}, "end, those over 0.1 Å from the start": {"H277": [0.35, -0.1, 0.1], "H276": [1.83, -1.16, -2.05]}}, "run_times": ["r²SCAN relaxation in our DFT code (275 atoms): 123 s on 16 vCPUs (AMD EPYC).", "r²SCAN single point with a search for lower states in our DFT code, 5 runs (274 to 276 atoms): 134 to 254 s each on 16 vCPUs (AMD EPYC, Intel Xeon 6975P-C).", "sketches of the reaction's routes from a model of springs: 5 s on 2 vCPUs (Intel Xeon).", "searches for saddles and their ends with a learned potential, and not DFT (276 atoms): 107 s on one shared H100.", "r²SCAN single point in our DFT code, 4 runs (276 atoms): 75 to 122 s each on 16 vCPUs (Intel Xeon).", "r²SCAN relaxation of a reaction's end in our DFT code, 9 runs (274 to 276 atoms): 123 to 567 s each on 16 vCPUs (AMD EPYC, Intel Xeon).", "search of the reaction's routes with the learned potential PET-MAD (276 atoms): 1,292 s on 16 vCPUs (AMD EPYC).", "r²SCAN elastic band in our DFT code (276 atoms): 906 s on 16 vCPUs (AMD EPYC).", "HSE06 relaxation in our DFT code (275 atoms): 426 s on 16 vCPUs (AMD EPYC).", "HSE06 single point with a search for lower states in our DFT code (275 atoms): 43 s on one H200.", "HSE06 relaxation of a reaction's end in our DFT code, 2 runs (276 atoms): 487 to 617 s each on 16 vCPUs (AMD EPYC, AMD EPYC 9755).", "HSE06 elastic band in our DFT code (276 atoms): 4,707 s on 32 vCPUs (Intel Xeon).", "HSE06 single point with a search for lower states in our DFT code, 4 runs (274 to 276 atoms): 665 to 1,870 s each on 32 vCPUs (AMD EPYC, Intel Xeon).", "HSE06 relaxation of a reaction's end in our DFT code (274 atoms): 697 s on 32 vCPUs (AMD EPYC 9755).", "HISS single point with a search for lower states in our DFT code, 4 runs (274 to 276 atoms): 693 to 929 s each on 32 vCPUs (AMD EPYC).", "HISS single point with a search for lower states in our DFT code (275 atoms): 75 s on one H100.", "r²SCAN displacements of hydrogen in our DFT code, 3 runs (276 atoms): 295 to 533 s each on 16 vCPUs (AMD EPYC, Intel Xeon)."]}